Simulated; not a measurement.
{"material": "amorphous Hf₈₃Ti₉Ta₈ oxide", "nominal_atomic_percent": {"Hf": 27.3, "O": 67.11, "Ta": 2.63, "Ti": 2.96}, "how_its_cells_were_made": "The learned potential PET-MAD-S 1.6 cooled 6 melts of about 99 atoms (starting temperature 4000 to 4400 K) at 88 to 290 K/ps, with its pressure corrected to DFT's, to 45% of their starting temperature, and then to 300 K in a few ps. VASP, in r²SCAN+rVV10 without spin, then relaxed each glass's atoms and volume at 0 K. Springs kept the hot anions from pairing. So fast a quench leaves more disorder than a real glass has, and the composition may really crystallise or unmix.", "cell": "Number 3 of 6. One cell's values scatter about the glass's.", "atoms_in_the_cell": {"Hf": 27, "O": 67, "Ta": 2, "Ti": 4}, "structure": {"method": "A learned potential's quench, last relaxed in r²SCAN+rVV10 by our DFT code.", "cubic_cell_side_angstrom": 10.709, "positions_angstrom": {"Hf": [[2.49, 0.86, 6.06], [3.59, 7.94, 10.62], [4.91, 2.34, 4.45], [1.35, 3.41, 0.19], [9.72, 2.09, 7.94], [9.48, 8.76, 7.31], [7.78, 4.65, 8.09], [6.38, 7.6, 2.51], [4.38, 9.88, 3.21], [10.14, 0.45, 5.07], [9.02, 3.29, 0.8], [7.04, 1.87, 9.59], [0.7, 3.27, 3.53], [4.65, 10.39, 8.78], [4.1, 1.67, 1.14], [3.23, 4.69, 6.16], [10.07, 7.82, 3.91], [0.78, 6.08, 9.0], [1.5, 0.41, 9.24], [9.48, 9.73, 10.32], [7.44, 0.44, 2.45], [7.82, 5.19, 3.93], [10.63, 5.32, 5.98], [4.14, 4.8, 2.57], [9.14, 6.49, 0.87], [6.82, 7.42, 9.44], [5.83, 7.56, 6.1]], "O": [[9.17, 6.47, 5.13], [4.22, 4.37, 7.82], [10.19, 9.19, 5.47], [0.67, 1.03, 7.06], [2.49, 1.78, 10.68], [8.2, 5.9, 9.67], [10.15, 7.78, 10.49], [9.82, 4.28, 4.09], [5.46, 0.96, 2.59], [9.64, 2.38, 5.81], [1.56, 5.34, 7.28], [2.99, 9.82, 9.9], [10.67, 2.59, 1.66], [4.56, 4.42, 4.59], [2.37, 4.58, 9.7], [3.81, 6.72, 6.24], [3.13, 0.8, 7.99], [0.07, 6.66, 2.34], [1.78, 4.39, 2.12], [10.27, 6.94, 7.57], [3.95, 0.49, 4.69], [6.91, 3.2, 3.94], [8.41, 4.77, 1.86], [7.67, 2.58, 7.52], [3.31, 6.08, 1.0], [8.78, 0.2, 6.78], [8.62, 3.3, 9.59], [3.71, 2.77, 2.88], [6.46, 0.48, 8.24], [0.45, 2.27, 9.41], [0.55, 10.51, 0.38], [4.38, 3.67, 0.66], [7.26, 7.45, 0.69], [0.99, 7.03, 5.01], [8.83, 0.82, 9.44], [4.98, 6.36, 9.85], [8.44, 7.23, 2.8], [6.54, 9.51, 3.3], [4.69, 8.43, 1.71], [2.36, 9.44, 6.23], [1.92, 8.21, 1.21], [5.3, 8.77, 9.73], [0.03, 9.75, 8.58], [5.27, 9.43, 7.01], [7.57, 8.73, 6.23], [6.59, 6.72, 4.51], [4.59, 8.41, 4.61], [6.14, 3.77, 9.36], [2.41, 9.02, 3.56], [8.67, 1.01, 3.89], [7.67, 4.45, 5.92], [5.93, 5.59, 2.42], [10.62, 9.69, 3.02], [8.16, 8.83, 8.9], [1.11, 1.41, 4.39], [8.29, 10.02, 1.15], [3.51, 2.6, 5.96], [7.53, 1.98, 0.98], [9.8, 4.3, 7.6], [2.98, 0.14, 1.95], [10.57, 4.94, 10.69], [2.22, 7.26, 9.33], [6.43, 1.22, 5.52], [1.51, 4.26, 5.04], [5.26, 1.02, 10.32], [3.02, 6.34, 3.54], [6.62, 6.41, 7.62]], "Ta": [[2.7, 7.98, 5.16], [4.38, 4.63, 9.65]], "Ti": [[7.83, 2.61, 5.53], [1.91, 6.49, 2.13], [6.9, 10.47, 6.62], [1.39, 9.82, 1.94]]}}, "density": {"method": "The volume that VASP's r²SCAN+rVV10 gave after the learned potential's quench.", "known_error": "It was 4% from the measured density (root mean square) in 45 oxide glasses and dense films.", "g_per_cm3": 8.71}, "thermal_conductivity": {"method": "Calculated by the harmonic theory of Allen and Feldman, in r²SCAN+rVV10 without spin, by our plane-wave PAW DFT code. That relaxed the cell's atoms again at its volume, to 0.003 eV/Å, and found its force constants by perturbation theory, at 500 eV and Γ. They were interpolated to 4×4×4 wavevectors, with the long-ranged forces of the Born charges. A mode's diffusivity sums its couplings to the others by the heat flux, and we gave that sum's delta function a Gaussian's standard deviation of 1.1 meV, which is four spacings of the lower half of the modes. The modes have Bose–Einstein statistics, and the structure is frozen at every temperature. Anharmonicity, the long free paths of sound waves, any electrons' heat and a film's interfaces are left out.", "known_error": "It usually reads low, and it failed its check on films. For about 55 bulk oxide glasses at room temperature, it gave a median 0.8 of the measured value, and 0.65 to 1.1 for eight in ten. About a quarter of those were measured as diffusivities, which we multiplied by our own heat capacities. For 19 oxide and nitride films the median was 0.8 too, but that range was 0.5 to 1.6, and it predicted the changes between one laboratory's films no better than assuming none. In–Zn and In–Ga–Zn oxides read 0.45 to 0.75, and no oxide of Hf or Zr could be checked. Other temperatures are nearly unchecked, and the cold values can be much lower still, as Si₃N₄'s was at 100 K.", "at_300_k_w_per_m_k": 0.869, "along_x_y_and_z_at_300_k_w_per_m_k": [0.847, 0.859, 0.902], "by_temperature_w_per_m_k": {"100 K": 0.423, "150 K": 0.585, "200 K": 0.71, "250 K": 0.802, "300 K": 0.869, "400 K": 0.955, "500 K": 1.0, "600 K": 1.03}}, "dielectric_response": {"method": "Perturbation theory in r²SCAN+rVV10 by our DFT code, on a shifted 2×2×2 mesh, with the ions' part from the harmonic modes at Γ. One soft mode can dominate that part in a cell.", "known_error": "These weren't themselves checked against measurements. In 356 oxide cells both constants were a median 2% above those of a method in VASP, whose static constant erred by about 25% against measured oxides. That one was 1.6 to 1.8 times too high for five of nine films with much La or Zr, and only 0.4 to 0.6 of the four highest measured constants, those of Nb₂O₅, SrTa₂O₆, LaLuO₃ and a bismuth borate.", "electronic_dielectric_constant": 4.48, "static_dielectric_constant": 20.0, "mean_born_charges_e": {"Hf": 5.12, "O": -2.51, "Ta": 5.94, "Ti": 4.58}}, "notes_on_the_results": {"remarks": ["1 of the 6 melts showed Bragg peaks at first, and ended amorphous only when cooled again, faster."]}, "run_times": ["r²SCAN+rVV10 relaxation, perturbation theory with a field and Allen–Feldman sums in our DFT code (100 atoms): 888 s on 16 vCPUs (AMD EPYC)."]}